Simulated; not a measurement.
{"formula": "BiAlTeCl4", "space_group": "I-4", "property": "effective masses", "method": {"name": "r²SCAN+rVV10 without spin–orbit coupling or phonons, as the bare bands' conductivity masses, averaged over each edge's carriers at 300 K", "program": "The DFT code and BoltzTraP2 26.3.1"}, "notes": ["A carrier's mass is the harmonic mean over directions.", "The distance to the next band is the least at one k-point, among the states within 0.1 eV of the edge.", "Spin–orbit coupling splits a degenerate valence top, and can make the holes' density-of-states mass lighter.", "Coordinates of k are in the reciprocal axes of the conventional cell.", "The remaining notes are on the crystal's structure and ground state.", "Without spin–orbit coupling, the gap in r²SCAN+rVV10 of a compound of Pb, Bi or Po can be far wider than the real one, as it is in PbTe and Bi₂Te₃.", "With spin–orbit coupling a gap in r²SCAN+rVV10 is usually too narrow, so it needn't be nearer the real one than the gap without."], "caution": "Some of these results are doubtful; see the notes after them.", "structure": {"cell": {"a": 12.208, "c": 11.465}, "sites": [["Bi", "8g", 0.0581, 0.1652, 0.1242], ["Al", "8g", 0.0728, 0.2997, 0.4576], ["Te", "8g", 0.0556, 0.1585, 0.8612], ["Cl", "8g", 0.0487, 0.1366, 0.3877], ["Cl", "8g", 0.0781, 0.6326, 0.5142], ["Cl", "8g", 0.112, 0.6477, 0.1848], ["Cl", "8g", 0.1845, 0.2947, 0.6028]], "relaxed_in": "r²SCAN+rVV10", "starting_structure": "a measured one from the Crystallography Open Database"}, "values": {"electron_mass_mₑ": 2.3, "electron_masses_by_direction_mₑ": {"in the ab plane": 2.0, "along c": 3.2}, "electron_density_of_states_mass_mₑ": 4.3, "effective_density_of_conduction_states_at_300_K_per_cm3": 2.3e+20, "conduction_bottom_at": "zone-boundary point k = (0.5, 0, 0.5)", "distance_to_the_next_conduction_band_eV": 0.06, "hole_mass_mₑ": 9.6, "hole_masses_by_direction_mₑ": {"in the ab plane": 8.6, "along c": 12}, "hole_density_of_states_mass_mₑ": 11, "effective_density_of_valence_states_at_300_K_per_cm3": 8.9e+20, "valence_top_at": "Γ", "distance_to_the_next_valence_band_eV": 0.0}, "ground_state": {"method": "r²SCAN+rVV10", "program": "dft", "energy_above_hull_meV_per_atom": 10, "magnetic_order": "none"}, "notes_on_the_results": {"notes": ["Spin–orbit coupling, which is left out, takes much of HSE06's gap, so the real masses may be far from these, and even several times lighter.", "Two bands meet at the valence top.", "HSE06 puts the valence top at zone-boundary point k = (0.5, 0.5, 0), so the holes' masses may differ from these."], "on_the_method": {"known_error": "We have no test on bands as narrow as its holes', whose masses depend strongly on the functional, and whose real carriers often hop as small polarons."}}, "run_times": {"this_property": ["r²SCAN+rVV10 single point with band energies, 5 runs (28 atoms, 16 k-points): from 18 s (bands at 14 k-points) to 3.9 min (bands at 320 k-points) on 16 vCPUs (AMD EPYC), summing to 12 min.", "r²SCAN+rVV10 single point with band energies (28 atoms, 16 k-points, bands at 1 k-point): 29 s on 4 vCPUs (AMD EPYC).", "BoltzTraP2, band interpolation and Boltzmann transport (28 atoms, 6 bands, 336 irreducible k-points): 3 s on 4 vCPUs (AMD EPYC).", "Together these used 3.3 vCPU-hours."]}}